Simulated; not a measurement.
{"formula": "CuBSe2", "space_group": "I-42d", "property": "Seebeck coefficient against doping and temperature", "of": {"carriers": "holes"}, "method": {"name": "Boltzmann equation at a constant relaxation time, on r²SCAN's bands with spin–orbit coupling", "program": "The DFT code and BoltzTraP2 26.3.1", "known_error": "In our only tests with gaps over 1 eV in r²SCAN, on three oxides and TiCoSb, whose gaps reach 2.2 eV, it fell short of all 14 measured coefficients, typically by a third."}, "notes": ["BoltzTraP2 interpolated the bands from 196 k-points that symmetry leaves distinct, and misses further points near the edges by about 2 meV.", "Each mass is that of one parabolic band with as many holes and the same conductivity or Seebeck coefficient.", "The values without an axis are for grains of all orientations side by side.", "While one sign of carrier conducts, the coefficient depends on how the relaxation time changes with energy, and not on its length. The second set of values has scattering in proportion to the density of states, which in doped crystals missed measurements by more, nearly always falling short, and sometimes had the wrong sign.", "Doping only moves the Fermi level in the static crystal's bands, which is crude at 10²¹ per cm³. Phonon drag and polarons are left out, and whether the crystal can be so doped or so heated isn't calculated.", "The remaining notes are on the crystal's structure and ground state.", "r²SCAN puts Cu's and Ag's filled d levels too high, so such a compound's gap is typically 0.6 to 1.1 eV too narrow, and can close."], "caution": "Some of these results are doubtful; see the notes after them.", "structure": {"cell": {"a": 5.287, "c": 9.67}, "sites": [["Cu", "4a", 0, 0, 0], ["B", "4b", 0, 0, 0.5], ["Se", "8d", 0.2964, 0.25, 0.125]], "relaxed_in": "r²SCAN", "starting_structure": "a calculated one from the Materials Project"}, "values": {"net_doping_per_cm3": [1e+18, 1e+19, 1e+20, 1e+21], "seebeck_coefficient_microvolt_per_K": {"300 K": [421, 235, 115, 64], "600 K": [582, 389, 224, 118], "900 K": [689, 492, 306, 158]}, "seebeck_coefficient_with_scattering_by_density_of_states_microvolt_per_K": {"300 K": [342, 153, 30, -3], "600 K": [454, 259, 92, 9], "900 K": [540, 344, 159, 34]}, "seebeck_coefficient_by_axis_microvolt_per_K": {"a": {"300 K": [436, 248, 120, 64], "600 K": [592, 398, 228, 121], "900 K": [695, 498, 310, 161]}, "c": {"300 K": [400, 215, 106, 64], "600 K": [565, 372, 215, 114], "900 K": [677, 480, 297, 152]}}, "conductivity_over_relaxation_time_1e18_per_ohm_m_s": {"300 K": [0.052, 0.5, 4.2, 30], "600 K": [0.04, 0.4, 3.6, 27], "900 K": [0.031, 0.31, 3.0, 24]}, "conductivity_over_relaxation_time_by_axis_1e18_per_ohm_m_s": {"a": {"300 K": [0.045, 0.45, 4.2, 30], "600 K": [0.039, 0.39, 3.6, 28], "900 K": [0.031, 0.31, 3.0, 24]}, "c": {"300 K": [0.064, 0.6, 4.2, 29], "600 K": [0.043, 0.42, 3.6, 26], "900 K": [0.031, 0.31, 2.9, 22]}}, "undoped_seebeck_coefficient_microvolt_per_K": {"900 K": -310}, "undoped_seebeck_coefficient_with_scattering_by_density_of_states_microvolt_per_K": {"900 K": -552}, "undoped_seebeck_coefficient_by_axis_microvolt_per_K": {"a": {"900 K": -354}, "c": {"900 K": -203}}, "undoped_conductivity_over_relaxation_time_1e18_per_ohm_m_s": {"900 K": 0.00015}, "undoped_conductivity_over_relaxation_time_by_axis_1e18_per_ohm_m_s": {"a": {"900 K": 0.00016}, "c": {"900 K": 0.00013}}, "undoped_carriers_of_each_sign_per_cm3": {"900 K": 1700000000000000.0}, "fermi_level_below_the_valence_band_top_eV": {"300 K": [-0.06, 0.01, 0.11, 0.28], "600 K": [-0.2, -0.08, 0.06, 0.25], "900 K": [-0.38, -0.2, -0.01, 0.21]}, "conductivity_mass_in_electron_masses": {"300 K": [0.55, 0.56, 0.67, 0.95], "600 K": [0.7, 0.71, 0.77, 1.0], "900 K": [0.9, 0.91, 0.95, 1.2]}, "seebeck_mass_in_electron_masses": {"300 K": [0.57, 0.6, 0.92, 2.2], "600 K": [1.0, 1.0, 1.3, 2.2], "900 K": [1.5, 1.5, 1.7, 2.2]}, "highest_power_factor_over_relaxation_time_1e10_W_per_m_K2_s": {"300 K": 12, "600 K": 38, "900 K": 59}, "doping_at_that_power_factor_per_cm3": {"300 K": 1e+21, "600 K": 1e+21, "900 K": 1e+21}, "seebeck_coefficient_at_that_power_factor_microvolt_per_K": {"300 K": 64, "600 K": 118, "900 K": 158}, "with_a_coefficient_of_at_least_100_microvolt_per_K": {"highest_power_factor_over_relaxation_time_1e10_W_per_m_K2_s": {"300 K": 6.7}, "doping_at_that_power_factor_per_cm3": {"300 K": 2e+20}, "seebeck_coefficient_at_that_power_factor_microvolt_per_K": {"300 K": 100}}, "gap_of_these_bands_eV": 1.68}, "ground_state": {"method": "r²SCAN", "program": "dft", "energy_above_hull_meV_per_atom": 42, "magnetic_order": "none"}, "notes_on_the_results": {"notes": ["The bands have a gap of 1.68 eV, against a gap of 1.71 eV without spin–orbit coupling.", "Within 0.3 eV of their top, the valence bands have maxima at Γ (one valley) and at Γ (one valley, 0.25 eV lower).", "The undoped values hang on the gap, and the coefficient above all on the assumption that electrons and holes have the same relaxation time. At 900 K they hold only for a perfect crystal, since a real one's defects can outnumber so few carriers. At 900 K the coefficient can be tens of μV/K off, since the sums count no state over 18 kT from the Fermi level. At 300 and 600 K the gap is too wide for the sums to give them.", "The highest power factor is sought among the dopings of 10¹⁷ to 10²¹ per cm³ that give the coefficient the carriers' own sign, and leave the Fermi level within 0.5 eV of the gap. At 300, 600 and 900 K it is still rising at one of those limits. At 300 K its coefficient is under 100 μV/K in size, so the carriers' own conduction of heat would leave a poor thermoelectric."]}, "run_times": {"this_property": ["r²SCAN+SOC single point with band energies, 3 runs (8 atoms, 75 k-points): from 21 s (bands at 38 k-points) to 21 s (bands at 93 k-points) on 16 vCPUs (AMD EPYC), summing to 63 s.", "BoltzTraP2, band interpolation and Boltzmann transport (8 atoms, 16 bands, 196 irreducible k-points): 7 s on 4 vCPUs (Intel Xeon).", "BoltzTraP2, band interpolation and search for valleys (8 atoms, 16 bands, 196 irreducible k-points): 3 s on 4 vCPUs (Intel Xeon).", "Together these used 17 vCPU-minutes."]}}